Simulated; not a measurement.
{"series": "N atoms in place of O in amorphous In–Ga oxide (In:Ga = 2:1)", "what_changes": "the site, named by the metals about the O that was taken out", "about": "These values are gathered from the members' own records, and the series may have further members that aren't given here. A pair of members is compared in the methods that have both. The methods disagree on it if two put it in opposite orders, each by more than any stated margin, and it's otherwise too close to tell if one is within that margin. Signs are counted likewise. A percentage is null where the mean size is within the margin. Agreement between methods doesn't show that they're right.", "quantities": [{"quantity": "the level (+1/−1) from the conduction edge, in eV", "methods_and_checks": ["Plane-wave PAW DFT in our DFT code, in periodic amorphous cells of about 72 metal atoms that a learned potential quenched and r²SCAN relaxed. r²SCAN found the structures, and the hybrids are single points there. DD-PBE0 has 1/ε∞ of exact exchange, and HISS is a double range-separated hybrid. Each site is an O that was chosen at random, apart from its cell's others. \"HSE06, relaxed\" is no single point, but has each structure converged again in HSE06. At each charge DFT relaxed starting structures about the site. Where a first round of those gave a form of the wanted sort, with an even number of electrons, a learned potential proposed more. The lowest form of that sort was taken, which needn't be the lowest in the cell. Where hops were searched, it then settled, step by step, into any lower minimum that it reaches with its charge kept, either over less than 0.2 eV or, if that minimum is no hop away, by a way no higher than its lowest hop. The film wasn't annealed about it. At −1 it's the ion N³⁻ at the chosen O's site, or within 2.5 Å of it. At 0 that N has one hole, and at +1 it's bonded to a neighbouring O, wherever the two then lie. A lone N with two holes, or one that is bonded to several O, wasn't searched. A single hole counts as trapped if two atoms have at least 0.45 of its spin in r²SCAN, by Hirshfeld's moments. r²SCAN tends to spread a hole, and to distort the film too little about it. It may find none where a hybrid would, and the hybrids' single points may bind one too weakly. That, or a missed form, would make the correlation energy U too low. A formation energy has the Fermi level at the same method's conduction edge, counts N from ½N₂ and O from ½O₂ at rest, and has Kumagai and Oba's correction for a charge's images. A level (q/q′) is the Fermi level at which those charges' lowest forms tie. Unless they say otherwise, levels are counted from the same method's conduction edge in the perfect cell, with its atoms at rest, so a positive one is in the band. The valence edge is that cell's highest filled level, and a level under it means that the holes would rather be in the band. Two charges' forms may lie at different places, and what is calculated from both then includes the energy of that move. A site that has no such form, as one that traps nothing, has no value. At 30 sites of ten such defects in three compositions, r²SCAN's search was repeated with up to twice the starts and other random shakes. Of their 55 forms, 51 kept their energy within 0.05 eV. The other four differed by 0.3 to 0.5 eV (20 to 35% of r²SCAN's mean gap), two each way, so a search can miss a lower form. In cells four times as large, relaxed again in r²SCAN at the lower cutoff and with no new search, 55 formation energies moved by 0.13 eV, and 39 levels by 0.12 (root mean squares; both about 9% of that gap). Those of charged added O, of two holes and of two trapped electrons moved by up to 0.5. At the same structures, 16 r²SCAN levels differed in VASP by 0.04 eV, and 47 formation energies by 0.08 (root mean squares; 3 and 6% of that gap). From each method's conduction edge, 27 two-electron levels of added O, and of N, F or Cl in an O's place, lay on average 0.60 eV higher in r²SCAN than in the RPA with G₀W₀'s edge, and 0.42 higher in HSE06 (20 and 14% of G₀W₀'s gap). DD-PBE0's and HISS's differed from the RPA's by 2 and 4% of it (root mean squares). No energy or level of this defect in an amorphous film was compared with a measurement, so those and their trends with composition are unchecked. In crystals, the enthalpies of making Zn₃N₂, GaN and InN from their metals' oxides and N₂, with O₂ given off, were compared with measured ones, at 298 K and with r²SCAN's harmonic modes. HSE06's were 8% too low (0.39 eV for each N; a root mean square), which misses our bar of 0.2 eV, DD-PBE0's 8%, r²SCAN's 6% and HISS's 3%. HSE06's changes between metals were off by 22% of the measured changes, within our bar of 50%. In crystalline ZnO, the (0/−1) level's depth under the conduction edge was compared with a measured optical threshold. HSE06's was 45% too shallow (0.95 eV), which misses our bar of 0.3 eV, r²SCAN's 72%, DD-PBE0's 30% and HISS's 27%, though a threshold can overstate a level's depth. There HSE06 puts most of the neutral form's hole on N, as is observed. The level's change between oxides is unchecked. HSE06's gap of amorphous InGaZnO₄ is 21% under measured ones, and DD-PBE0's and HISS's are 8 to 9% over."], "members": [{"member": "cell 1, site 125 (InGa2)", "r²SCAN": -0.09, "DD-PBE0": -0.59, "HISS": -0.72, "HSE06, relaxed": -0.32}, {"member": "cell 1, site 134 (In3Ga)", "r²SCAN": -0.41, "HSE06": -0.58, "DD-PBE0": -0.92, "HISS": -1.05, "HSE06, relaxed": -0.66}, {"member": "cell 2, site 101 (In2Ga)", "r²SCAN": -0.38, "HSE06": -0.46, "DD-PBE0": -0.8, "HISS": -0.81, "HSE06, relaxed": -0.48}, {"member": "cell 2, site 149 (In4)", "note": "Its charges' forms lie 2.6 Å apart.", "r²SCAN": -0.72, "HSE06": -0.9, "DD-PBE0": -1.24, "HISS": -1.41, "HSE06, relaxed": -0.95}, {"member": "cell 3, site 124 (In2Ga)", "r²SCAN": 0.02, "HSE06": -0.09, "DD-PBE0": -0.43, "HISS": -0.5, "HSE06, relaxed": -0.12}, {"member": "cell 3, site 81 (In2Ga2)", "r²SCAN": -1.15, "HSE06": -1.3, "DD-PBE0": -1.64, "HISS": -1.82}, {"member": "cell 4, site 80 (In2Ga)", "r²SCAN": -0.66, "HSE06": -0.85, "DD-PBE0": -1.19, "HISS": -1.31, "HSE06, relaxed": -0.91}, {"member": "cell 4, site 85 (In2Ga2)", "r²SCAN": -0.87, "HSE06": -0.94, "DD-PBE0": -1.27, "HISS": -1.28, "HSE06, relaxed": -0.98}, {"member": "cell 5, site 160 (InGa2)", "r²SCAN": -0.29, "HSE06": -0.48, "DD-PBE0": -0.82, "HISS": -0.97, "HSE06, relaxed": -0.49}, {"member": "cell 5, site 170 (InGa2)", "note": "One of its forms is shallow in r²SCAN.", "r²SCAN": 0.13, "HSE06": -0.01, "DD-PBE0": -0.35, "HISS": -0.46, "HSE06, relaxed": -0.05}, {"member": "cell 6, site 137 (In2Ga)", "note": "Its defect led to a lower form of the cell.", "r²SCAN": -0.48, "HSE06": -0.63, "DD-PBE0": -0.97, "HISS": -1.05, "HSE06, relaxed": -0.66}, {"member": "cell 6, site 78 (In4)", "note": "Its defect led to a lower form of the cell.", "r²SCAN": -0.5, "HSE06": -0.62, "DD-PBE0": -0.96, "HISS": -1.02, "HSE06, relaxed": -0.65}, {"member": "cell 7, site 137 (In4)", "r²SCAN": -0.21, "HSE06": -0.35, "DD-PBE0": -0.69, "HISS": -0.73, "HSE06, relaxed": -0.39}, {"member": "cell 7, site 164 (InGa2)", "r²SCAN": -0.36, "HSE06": -0.49, "DD-PBE0": -0.84, "HISS": -0.9, "HSE06, relaxed": -0.52}, {"member": "cell 8, site 142 (In2Ga)", "note": "Its defect led to a lower form of the cell. Its charges' forms lie 2.2 Å apart.", "r²SCAN": -0.49, "HSE06": -0.65, "DD-PBE0": -0.99, "HISS": -1.08, "HSE06, relaxed": -0.65}, {"member": "cell 8, site 99 (In2Ga2)", "r²SCAN": -0.48, "HSE06": -0.62, "DD-PBE0": -0.96, "HISS": -1.06, "HSE06, relaxed": -0.65}]}, {"quantity": "the level (+1/0) from the conduction edge, in eV", "methods_and_checks": ["Plane-wave PAW DFT in our DFT code, in periodic amorphous cells of about 72 metal atoms that a learned potential quenched and r²SCAN relaxed. r²SCAN found the structures, and the hybrids are single points there. DD-PBE0 has 1/ε∞ of exact exchange, and HISS is a double range-separated hybrid. Each site is an O that was chosen at random, apart from its cell's others. \"HSE06, relaxed\" is no single point, but has each structure converged again in HSE06. At each charge DFT relaxed starting structures about the site. Where a first round of those gave a form of the wanted sort, with an even number of electrons, a learned potential proposed more. The lowest form of that sort was taken, which needn't be the lowest in the cell. Where hops were searched, it then settled, step by step, into any lower minimum that it reaches with its charge kept, either over less than 0.2 eV or, if that minimum is no hop away, by a way no higher than its lowest hop. The film wasn't annealed about it. At −1 it's the ion N³⁻ at the chosen O's site, or within 2.5 Å of it. At 0 that N has one hole, and at +1 it's bonded to a neighbouring O, wherever the two then lie. A lone N with two holes, or one that is bonded to several O, wasn't searched. A single hole counts as trapped if two atoms have at least 0.45 of its spin in r²SCAN, by Hirshfeld's moments. r²SCAN tends to spread a hole, and to distort the film too little about it. It may find none where a hybrid would, and the hybrids' single points may bind one too weakly. That, or a missed form, would make the correlation energy U too low. A formation energy has the Fermi level at the same method's conduction edge, counts N from ½N₂ and O from ½O₂ at rest, and has Kumagai and Oba's correction for a charge's images. A level (q/q′) is the Fermi level at which those charges' lowest forms tie. Unless they say otherwise, levels are counted from the same method's conduction edge in the perfect cell, with its atoms at rest, so a positive one is in the band. The valence edge is that cell's highest filled level, and a level under it means that the holes would rather be in the band. Two charges' forms may lie at different places, and what is calculated from both then includes the energy of that move. A site that has no such form, as one that traps nothing, has no value. At 30 sites of ten such defects in three compositions, r²SCAN's search was repeated with up to twice the starts and other random shakes. Of their 55 forms, 51 kept their energy within 0.05 eV. The other four differed by 0.3 to 0.5 eV (20 to 35% of r²SCAN's mean gap), two each way, so a search can miss a lower form. In cells four times as large, relaxed again in r²SCAN at the lower cutoff and with no new search, 55 formation energies moved by 0.13 eV, and 39 levels by 0.12 (root mean squares; both about 9% of that gap). Those of charged added O, of two holes and of two trapped electrons moved by up to 0.5. At the same structures, 16 r²SCAN levels differed in VASP by 0.04 eV, and 47 formation energies by 0.08 (root mean squares; 3 and 6% of that gap). From each method's conduction edge, 27 two-electron levels of added O, and of N, F or Cl in an O's place, lay on average 0.60 eV higher in r²SCAN than in the RPA with G₀W₀'s edge, and 0.42 higher in HSE06 (20 and 14% of G₀W₀'s gap). DD-PBE0's and HISS's differed from the RPA's by 2 and 4% of it (root mean squares). No energy or level of this defect in an amorphous film was compared with a measurement, so those and their trends with composition are unchecked. In crystals, the enthalpies of making Zn₃N₂, GaN and InN from their metals' oxides and N₂, with O₂ given off, were compared with measured ones, at 298 K and with r²SCAN's harmonic modes. HSE06's were 8% too low (0.39 eV for each N; a root mean square), which misses our bar of 0.2 eV, DD-PBE0's 8%, r²SCAN's 6% and HISS's 3%. HSE06's changes between metals were off by 22% of the measured changes, within our bar of 50%. In crystalline ZnO, the (0/−1) level's depth under the conduction edge was compared with a measured optical threshold. HSE06's was 45% too shallow (0.95 eV), which misses our bar of 0.3 eV, r²SCAN's 72%, DD-PBE0's 30% and HISS's 27%, though a threshold can overstate a level's depth. There HSE06 puts most of the neutral form's hole on N, as is observed. The level's change between oxides is unchecked. HSE06's gap of amorphous InGaZnO₄ is 21% under measured ones, and DD-PBE0's and HISS's are 8 to 9% over."], "members": [{"member": "cell 1, site 125 (InGa2)", "r²SCAN": 0.36, "HSE06": 0.35, "DD-PBE0": 0.0, "HISS": -0.2, "HSE06, relaxed": 0.29}, {"member": "cell 1, site 134 (In3Ga)", "r²SCAN": -0.44, "HSE06": -0.45, "DD-PBE0": -0.8, "HISS": -1.05, "HSE06, relaxed": -0.51}, {"member": "cell 2, site 101 (In2Ga)", "r²SCAN": -0.58, "HSE06": -0.5, "DD-PBE0": -0.85, "HISS": -0.95, "HSE06, relaxed": -0.5}, {"member": "cell 2, site 149 (In4)", "note": "Its charges' forms lie 2.5 Å apart.", "r²SCAN": -1.1, "HSE06": -1.19, "DD-PBE0": -1.56, "HISS": -1.94, "HSE06, relaxed": -1.24}, {"member": "cell 3, site 124 (In2Ga)", "r²SCAN": -0.09, "HSE06": -0.14, "DD-PBE0": -0.5, "HISS": -0.75, "HSE06, relaxed": -0.16}, {"member": "cell 3, site 81 (In2Ga2)", "r²SCAN": -1.18, "HSE06": -1.06, "DD-PBE0": -1.41, "HISS": -1.59, "HSE06, relaxed": -1.14}, {"member": "cell 4, site 80 (In2Ga)", "r²SCAN": -1.06, "HSE06": -1.17, "DD-PBE0": -1.53, "HISS": -1.83, "HSE06, relaxed": -1.23}, {"member": "cell 4, site 85 (In2Ga2)", "r²SCAN": -0.88, "HSE06": -0.66, "DD-PBE0": -0.98, "HISS": -0.91}, {"member": "cell 5, site 160 (InGa2)", "r²SCAN": -0.49, "HSE06": -0.68, "DD-PBE0": -1.05, "HISS": -1.5, "HSE06, relaxed": -0.66}, {"member": "cell 5, site 170 (InGa2)", "r²SCAN": 0.18, "HSE06": 0.18, "DD-PBE0": -0.18, "HISS": -0.35}, {"member": "cell 6, site 137 (In2Ga)", "note": "Its defect led to a lower form of the cell.", "r²SCAN": -0.84, "HSE06": -0.91, "DD-PBE0": -1.27, "HISS": -1.51, "HSE06, relaxed": -0.93}, {"member": "cell 6, site 78 (In4)", "note": "Its defect led to a lower form of the cell.", "r²SCAN": -0.33, "HSE06": -0.27, "DD-PBE0": -0.62, "HISS": -0.74, "HSE06, relaxed": -0.29}, {"member": "cell 7, site 137 (In4)", "r²SCAN": -0.18, "HSE06": -0.1, "DD-PBE0": -0.44, "HISS": -0.45, "HSE06, relaxed": -0.15}, {"member": "cell 7, site 164 (InGa2)", "r²SCAN": -0.12, "HSE06": -0.08, "DD-PBE0": -0.43, "HISS": -0.52, "HSE06, relaxed": -0.07}, {"member": "cell 8, site 142 (In2Ga)", "note": "Its defect led to a lower form of the cell. Its charges' forms lie 2.1 Å apart.", "r²SCAN": -0.94, "HSE06": -0.97, "DD-PBE0": -1.33, "HISS": -1.54, "HSE06, relaxed": -0.97}, {"member": "cell 8, site 99 (In2Ga2)", "r²SCAN": -0.42, "HSE06": -0.47, "DD-PBE0": -0.83, "HISS": -1.09, "HSE06, relaxed": -0.5}], "agreement": {"margin": 0.05, "all methods": {"on_each_member's_sign": {"agree": 14, "disagree": 2}, "on_each_pair's_order": {"agree": 99, "disagree": 10, "too_close_to_tell": 11}}, "HSE06 against r²SCAN": {"on_each_member's_sign": {"agree": 16, "disagree": 0}, "on_each_pair's_order": {"agree": 107, "disagree": 3, "too_close_to_tell": 10}, "mean_difference": -0.000625, "mean_absolute_difference_as_percent_of_the_mean_size": 13.2, "mean_absolute_difference_in_changes_between_members_as_percent_of_their_mean_size": 20.8}, "DD-PBE0 against r²SCAN": {"on_each_member's_sign": {"agree": 14, "disagree": 1, "too_close_to_tell": 1}, "on_each_pair's_order": {"agree": 107, "disagree": 5, "too_close_to_tell": 8}, "mean_difference": -0.354, "mean_absolute_difference_as_percent_of_the_mean_size": 61.7, "mean_absolute_difference_in_changes_between_members_as_percent_of_their_mean_size": 22.9}, "HISS against r²SCAN": {"on_each_member's_sign": {"agree": 14, "disagree": 2}, "on_each_pair's_order": {"agree": 99, "disagree": 10, "too_close_to_tell": 11}, "mean_difference": -0.551, "mean_absolute_difference_as_percent_of_the_mean_size": 95.9, "mean_absolute_difference_in_changes_between_members_as_percent_of_their_mean_size": 49.1}, "HSE06, relaxed against r²SCAN": {"on_each_member's_sign": {"agree": 14, "disagree": 0}, "on_each_pair's_order": {"agree": 80, "disagree": 3, "too_close_to_tell": 8}, "mean_difference": -0.0464, "mean_absolute_difference_as_percent_of_the_mean_size": 13.9, "mean_absolute_difference_in_changes_between_members_as_percent_of_their_mean_size": 18.5}}}, {"quantity": "the level (0/−1) from the conduction edge, in eV", "methods_and_checks": ["Plane-wave PAW DFT in our DFT code, in periodic amorphous cells of about 72 metal atoms that a learned potential quenched and r²SCAN relaxed. r²SCAN found the structures, and the hybrids are single points there. DD-PBE0 has 1/ε∞ of exact exchange, and HISS is a double range-separated hybrid. Each site is an O that was chosen at random, apart from its cell's others. \"HSE06, relaxed\" is no single point, but has each structure converged again in HSE06. At each charge DFT relaxed starting structures about the site. Where a first round of those gave a form of the wanted sort, with an even number of electrons, a learned potential proposed more. The lowest form of that sort was taken, which needn't be the lowest in the cell. Where hops were searched, it then settled, step by step, into any lower minimum that it reaches with its charge kept, either over less than 0.2 eV or, if that minimum is no hop away, by a way no higher than its lowest hop. The film wasn't annealed about it. At −1 it's the ion N³⁻ at the chosen O's site, or within 2.5 Å of it. At 0 that N has one hole, and at +1 it's bonded to a neighbouring O, wherever the two then lie. A lone N with two holes, or one that is bonded to several O, wasn't searched. A single hole counts as trapped if two atoms have at least 0.45 of its spin in r²SCAN, by Hirshfeld's moments. r²SCAN tends to spread a hole, and to distort the film too little about it. It may find none where a hybrid would, and the hybrids' single points may bind one too weakly. That, or a missed form, would make the correlation energy U too low. A formation energy has the Fermi level at the same method's conduction edge, counts N from ½N₂ and O from ½O₂ at rest, and has Kumagai and Oba's correction for a charge's images. A level (q/q′) is the Fermi level at which those charges' lowest forms tie. Unless they say otherwise, levels are counted from the same method's conduction edge in the perfect cell, with its atoms at rest, so a positive one is in the band. The valence edge is that cell's highest filled level, and a level under it means that the holes would rather be in the band. Two charges' forms may lie at different places, and what is calculated from both then includes the energy of that move. A site that has no such form, as one that traps nothing, has no value. At 30 sites of ten such defects in three compositions, r²SCAN's search was repeated with up to twice the starts and other random shakes. Of their 55 forms, 51 kept their energy within 0.05 eV. The other four differed by 0.3 to 0.5 eV (20 to 35% of r²SCAN's mean gap), two each way, so a search can miss a lower form. In cells four times as large, relaxed again in r²SCAN at the lower cutoff and with no new search, 55 formation energies moved by 0.13 eV, and 39 levels by 0.12 (root mean squares; both about 9% of that gap). Those of charged added O, of two holes and of two trapped electrons moved by up to 0.5. At the same structures, 16 r²SCAN levels differed in VASP by 0.04 eV, and 47 formation energies by 0.08 (root mean squares; 3 and 6% of that gap). From each method's conduction edge, 27 two-electron levels of added O, and of N, F or Cl in an O's place, lay on average 0.60 eV higher in r²SCAN than in the RPA with G₀W₀'s edge, and 0.42 higher in HSE06 (20 and 14% of G₀W₀'s gap). DD-PBE0's and HISS's differed from the RPA's by 2 and 4% of it (root mean squares). No energy or level of this defect in an amorphous film was compared with a measurement, so those and their trends with composition are unchecked. In crystals, the enthalpies of making Zn₃N₂, GaN and InN from their metals' oxides and N₂, with O₂ given off, were compared with measured ones, at 298 K and with r²SCAN's harmonic modes. HSE06's were 8% too low (0.39 eV for each N; a root mean square), which misses our bar of 0.2 eV, DD-PBE0's 8%, r²SCAN's 6% and HISS's 3%. HSE06's changes between metals were off by 22% of the measured changes, within our bar of 50%. In crystalline ZnO, the (0/−1) level's depth under the conduction edge was compared with a measured optical threshold. HSE06's was 45% too shallow (0.95 eV), which misses our bar of 0.3 eV, r²SCAN's 72%, DD-PBE0's 30% and HISS's 27%, though a threshold can overstate a level's depth. There HSE06 puts most of the neutral form's hole on N, as is observed. The level's change between oxides is unchecked. HSE06's gap of amorphous InGaZnO₄ is 21% under measured ones, and DD-PBE0's and HISS's are 8 to 9% over."], "members": [{"member": "cell 1, site 125 (InGa2)", "r²SCAN": -0.55, "HSE06": -0.85, "DD-PBE0": -1.18, "HISS": -1.24, "HSE06, relaxed": -0.94}, {"member": "cell 1, site 134 (In3Ga)", "r²SCAN": -0.38, "HSE06": -0.7, "DD-PBE0": -1.04, "HISS": -1.06, "HSE06, relaxed": -0.8}, {"member": "cell 2, site 101 (In2Ga)", "r²SCAN": -0.18, "HSE06": -0.42, "DD-PBE0": -0.74, "HISS": -0.68, "HSE06, relaxed": -0.46}, {"member": "cell 2, site 149 (In4)", "r²SCAN": -0.34, "HSE06": -0.61, "DD-PBE0": -0.93, "HISS": -0.87, "HSE06, relaxed": -0.67}, {"member": "cell 3, site 124 (In2Ga)", "r²SCAN": 0.14, "HSE06": -0.04, "DD-PBE0": -0.37, "HSE06, relaxed": -0.08}, {"member": "cell 3, site 81 (In2Ga2)", "r²SCAN": -1.12, "HSE06": -1.53, "DD-PBE0": -1.88, "HISS": -2.06}, {"member": "cell 4, site 80 (In2Ga)", "r²SCAN": -0.26, "HSE06": -0.53, "DD-PBE0": -0.85, "HISS": -0.79, "HSE06, relaxed": -0.59}, {"member": "cell 4, site 85 (In2Ga2)", "r²SCAN": -0.86, "HSE06": -1.21, "DD-PBE0": -1.56, "HISS": -1.65}, {"member": "cell 5, site 160 (InGa2)", "r²SCAN": -0.09, "HSE06": -0.27, "DD-PBE0": -0.59, "HISS": -0.45, "HSE06, relaxed": -0.32}, {"member": "cell 5, site 170 (InGa2)", "note": "One of its forms is shallow in r²SCAN.", "r²SCAN": 0.07, "HSE06": -0.2, "DD-PBE0": -0.53, "HISS": -0.56}, {"member": "cell 6, site 137 (In2Ga)", "note": "Its defect led to a lower form of the cell.", "r²SCAN": -0.11, "HSE06": -0.35, "DD-PBE0": -0.68, "HISS": -0.6, "HSE06, relaxed": -0.39}, {"member": "cell 6, site 78 (In4)", "note": "Its defect led to a lower form of the cell.", "r²SCAN": -0.67, "HSE06": -0.97, "DD-PBE0": -1.3, "HISS": -1.3, "HSE06, relaxed": -1.01}, {"member": "cell 7, site 137 (In4)", "HSE06": -0.6, "DD-PBE0": -0.93, "HISS": -1.0, "HSE06, relaxed": -0.62}, {"member": "cell 7, site 164 (InGa2)", "r²SCAN": -0.6, "HSE06": -0.91, "DD-PBE0": -1.25, "HISS": -1.29, "HSE06, relaxed": -0.97}, {"member": "cell 8, site 142 (In2Ga)", "note": "Its defect led to a lower form of the cell.", "r²SCAN": -0.04, "HSE06": -0.32, "DD-PBE0": -0.65, "HISS": -0.62, "HSE06, relaxed": -0.34}, {"member": "cell 8, site 99 (In2Ga2)", "r²SCAN": -0.54, "HSE06": -0.77, "DD-PBE0": -1.09, "HISS": -1.02, "HSE06, relaxed": -0.81}]}, {"quantity": "the level (+1/−1) over the valence edge, in eV", "methods_and_checks": ["Plane-wave PAW DFT in our DFT code, in periodic amorphous cells of about 72 metal atoms that a learned potential quenched and r²SCAN relaxed. r²SCAN found the structures, and the hybrids are single points there. DD-PBE0 has 1/ε∞ of exact exchange, and HISS is a double range-separated hybrid. Each site is an O that was chosen at random, apart from its cell's others. \"HSE06, relaxed\" is no single point, but has each structure converged again in HSE06. At each charge DFT relaxed starting structures about the site. Where a first round of those gave a form of the wanted sort, with an even number of electrons, a learned potential proposed more. The lowest form of that sort was taken, which needn't be the lowest in the cell. Where hops were searched, it then settled, step by step, into any lower minimum that it reaches with its charge kept, either over less than 0.2 eV or, if that minimum is no hop away, by a way no higher than its lowest hop. The film wasn't annealed about it. At −1 it's the ion N³⁻ at the chosen O's site, or within 2.5 Å of it. At 0 that N has one hole, and at +1 it's bonded to a neighbouring O, wherever the two then lie. A lone N with two holes, or one that is bonded to several O, wasn't searched. A single hole counts as trapped if two atoms have at least 0.45 of its spin in r²SCAN, by Hirshfeld's moments. r²SCAN tends to spread a hole, and to distort the film too little about it. It may find none where a hybrid would, and the hybrids' single points may bind one too weakly. That, or a missed form, would make the correlation energy U too low. A formation energy has the Fermi level at the same method's conduction edge, counts N from ½N₂ and O from ½O₂ at rest, and has Kumagai and Oba's correction for a charge's images. A level (q/q′) is the Fermi level at which those charges' lowest forms tie. Unless they say otherwise, levels are counted from the same method's conduction edge in the perfect cell, with its atoms at rest, so a positive one is in the band. The valence edge is that cell's highest filled level, and a level under it means that the holes would rather be in the band. Two charges' forms may lie at different places, and what is calculated from both then includes the energy of that move. A site that has no such form, as one that traps nothing, has no value. At 30 sites of ten such defects in three compositions, r²SCAN's search was repeated with up to twice the starts and other random shakes. Of their 55 forms, 51 kept their energy within 0.05 eV. The other four differed by 0.3 to 0.5 eV (20 to 35% of r²SCAN's mean gap), two each way, so a search can miss a lower form. In cells four times as large, relaxed again in r²SCAN at the lower cutoff and with no new search, 55 formation energies moved by 0.13 eV, and 39 levels by 0.12 (root mean squares; both about 9% of that gap). Those of charged added O, of two holes and of two trapped electrons moved by up to 0.5. At the same structures, 16 r²SCAN levels differed in VASP by 0.04 eV, and 47 formation energies by 0.08 (root mean squares; 3 and 6% of that gap). From each method's conduction edge, 27 two-electron levels of added O, and of N, F or Cl in an O's place, lay on average 0.60 eV higher in r²SCAN than in the RPA with G₀W₀'s edge, and 0.42 higher in HSE06 (20 and 14% of G₀W₀'s gap). DD-PBE0's and HISS's differed from the RPA's by 2 and 4% of it (root mean squares). No energy or level of this defect in an amorphous film was compared with a measurement, so those and their trends with composition are unchecked. In crystals, the enthalpies of making Zn₃N₂, GaN and InN from their metals' oxides and N₂, with O₂ given off, were compared with measured ones, at 298 K and with r²SCAN's harmonic modes. HSE06's were 8% too low (0.39 eV for each N; a root mean square), which misses our bar of 0.2 eV, DD-PBE0's 8%, r²SCAN's 6% and HISS's 3%. HSE06's changes between metals were off by 22% of the measured changes, within our bar of 50%. In crystalline ZnO, the (0/−1) level's depth under the conduction edge was compared with a measured optical threshold. HSE06's was 45% too shallow (0.95 eV), which misses our bar of 0.3 eV, r²SCAN's 72%, DD-PBE0's 30% and HISS's 27%, though a threshold can overstate a level's depth. There HSE06 puts most of the neutral form's hole on N, as is observed. The level's change between oxides is unchecked. HSE06's gap of amorphous InGaZnO₄ is 21% under measured ones, and DD-PBE0's and HISS's are 8 to 9% over."], "members": [{"member": "cell 1, site 125 (InGa2)", "r²SCAN": 1.35, "HSE06": 2.19, "DD-PBE0": 2.62, "HISS": 2.68, "HSE06, relaxed": 2.23}, {"member": "cell 1, site 134 (In3Ga)", "r²SCAN": 1.03, "HSE06": 1.86, "DD-PBE0": 2.3, "HISS": 2.34, "HSE06, relaxed": 1.89}, {"member": "cell 2, site 101 (In2Ga)", "r²SCAN": 1.16, "HSE06": 2.07, "DD-PBE0": 2.51, "HISS": 2.68, "HSE06, relaxed": 2.1}, {"member": "cell 2, site 149 (In4)", "note": "Its charges' forms lie 2.6 Å apart.", "r²SCAN": 0.82, "HSE06": 1.63, "DD-PBE0": 2.07, "HISS": 2.09, "HSE06, relaxed": 1.63}, {"member": "cell 3, site 124 (In2Ga)", "r²SCAN": 1.4, "HSE06": 2.3, "DD-PBE0": 2.74, "HISS": 2.87, "HSE06, relaxed": 2.32}, {"member": "cell 3, site 81 (In2Ga2)", "r²SCAN": 0.22, "HSE06": 1.1, "DD-PBE0": 1.53, "HISS": 1.54}, {"member": "cell 4, site 80 (In2Ga)", "r²SCAN": 0.84, "HSE06": 1.66, "DD-PBE0": 2.1, "HISS": 2.16, "HSE06, relaxed": 1.68}, {"member": "cell 4, site 85 (In2Ga2)", "r²SCAN": 0.63, "HSE06": 1.58, "DD-PBE0": 2.02, "HISS": 2.19, "HSE06, relaxed": 1.61}, {"member": "cell 5, site 160 (InGa2)", "r²SCAN": 1.13, "HSE06": 1.91, "DD-PBE0": 2.34, "HISS": 2.34, "HSE06, relaxed": 1.84}, {"member": "cell 5, site 170 (InGa2)", "note": "One of its forms is shallow in r²SCAN.", "r²SCAN": 1.54, "HSE06": 2.38, "DD-PBE0": 2.81, "HISS": 2.86, "HSE06, relaxed": 2.28}, {"member": "cell 6, site 137 (In2Ga)", "note": "Its defect led to a lower form of the cell.", "r²SCAN": 1.06, "HSE06": 1.89, "DD-PBE0": 2.32, "HISS": 2.39, "HSE06, relaxed": 1.9}, {"member": "cell 6, site 78 (In4)", "note": "Its defect led to a lower form of the cell.", "r²SCAN": 0.93, "HSE06": 1.84, "DD-PBE0": 2.28, "HISS": 2.36, "HSE06, relaxed": 1.85}, {"member": "cell 7, site 137 (In4)", "r²SCAN": 1.16, "HSE06": 2.03, "DD-PBE0": 2.47, "HISS": 2.58, "HSE06, relaxed": 2.06}, {"member": "cell 7, site 164 (InGa2)", "r²SCAN": 1.02, "HSE06": 1.88, "DD-PBE0": 2.32, "HISS": 2.4, "HSE06, relaxed": 1.93}, {"member": "cell 8, site 142 (In2Ga)", "note": "Its defect led to a lower form of the cell. Its charges' forms lie 2.2 Å apart.", "r²SCAN": 1.15, "HSE06": 1.99, "DD-PBE0": 2.43, "HISS": 2.51, "HSE06, relaxed": 2.02}, {"member": "cell 8, site 99 (In2Ga2)", "r²SCAN": 0.88, "HSE06": 1.71, "DD-PBE0": 2.14, "HISS": 2.24, "HSE06, relaxed": 1.71}], "agreement": {"margin": 0.05, "all methods": {"on_each_member's_sign": {"agree": 16, "disagree": 0}, "on_each_pair's_order": {"agree": 94, "disagree": 3, "too_close_to_tell": 23}}, "HSE06 against r²SCAN": {"on_each_member's_sign": {"agree": 16, "disagree": 0}, "on_each_pair's_order": {"agree": 100, "disagree": 0, "too_close_to_tell": 20}, "mean_difference": 0.856, "mean_absolute_difference_as_percent_of_the_mean_size": 83.9, "mean_absolute_difference_in_changes_between_members_as_percent_of_their_mean_size": 14.5}, "DD-PBE0 against r²SCAN": {"on_each_member's_sign": {"agree": 16, "disagree": 0}, "on_each_pair's_order": {"agree": 100, "disagree": 0, "too_close_to_tell": 20}, "mean_difference": 1.29, "mean_absolute_difference_as_percent_of_the_mean_size": 126.7, "mean_absolute_difference_in_changes_between_members_as_percent_of_their_mean_size": 15.2}, "HISS against r²SCAN": {"on_each_member's_sign": {"agree": 16, "disagree": 0}, "on_each_pair's_order": {"agree": 95, "disagree": 2, "too_close_to_tell": 23}, "mean_difference": 1.37, "mean_absolute_difference_as_percent_of_the_mean_size": 134.3, "mean_absolute_difference_in_changes_between_members_as_percent_of_their_mean_size": 29.5}, "HSE06, relaxed against r²SCAN": {"on_each_member's_sign": {"agree": 15, "disagree": 0}, "on_each_pair's_order": {"agree": 83, "disagree": 2, "too_close_to_tell": 20}, "mean_difference": 0.863, "mean_absolute_difference_as_percent_of_the_mean_size": 80.4, "mean_absolute_difference_in_changes_between_members_as_percent_of_their_mean_size": 29.9}}}, {"quantity": "the level (+1/0) over the valence edge, in eV", "methods_and_checks": ["Plane-wave PAW DFT in our DFT code, in periodic amorphous cells of about 72 metal atoms that a learned potential quenched and r²SCAN relaxed. r²SCAN found the structures, and the hybrids are single points there. DD-PBE0 has 1/ε∞ of exact exchange, and HISS is a double range-separated hybrid. Each site is an O that was chosen at random, apart from its cell's others. \"HSE06, relaxed\" is no single point, but has each structure converged again in HSE06. At each charge DFT relaxed starting structures about the site. Where a first round of those gave a form of the wanted sort, with an even number of electrons, a learned potential proposed more. The lowest form of that sort was taken, which needn't be the lowest in the cell. Where hops were searched, it then settled, step by step, into any lower minimum that it reaches with its charge kept, either over less than 0.2 eV or, if that minimum is no hop away, by a way no higher than its lowest hop. The film wasn't annealed about it. At −1 it's the ion N³⁻ at the chosen O's site, or within 2.5 Å of it. At 0 that N has one hole, and at +1 it's bonded to a neighbouring O, wherever the two then lie. A lone N with two holes, or one that is bonded to several O, wasn't searched. A single hole counts as trapped if two atoms have at least 0.45 of its spin in r²SCAN, by Hirshfeld's moments. r²SCAN tends to spread a hole, and to distort the film too little about it. It may find none where a hybrid would, and the hybrids' single points may bind one too weakly. That, or a missed form, would make the correlation energy U too low. A formation energy has the Fermi level at the same method's conduction edge, counts N from ½N₂ and O from ½O₂ at rest, and has Kumagai and Oba's correction for a charge's images. A level (q/q′) is the Fermi level at which those charges' lowest forms tie. Unless they say otherwise, levels are counted from the same method's conduction edge in the perfect cell, with its atoms at rest, so a positive one is in the band. The valence edge is that cell's highest filled level, and a level under it means that the holes would rather be in the band. Two charges' forms may lie at different places, and what is calculated from both then includes the energy of that move. A site that has no such form, as one that traps nothing, has no value. At 30 sites of ten such defects in three compositions, r²SCAN's search was repeated with up to twice the starts and other random shakes. Of their 55 forms, 51 kept their energy within 0.05 eV. The other four differed by 0.3 to 0.5 eV (20 to 35% of r²SCAN's mean gap), two each way, so a search can miss a lower form. In cells four times as large, relaxed again in r²SCAN at the lower cutoff and with no new search, 55 formation energies moved by 0.13 eV, and 39 levels by 0.12 (root mean squares; both about 9% of that gap). Those of charged added O, of two holes and of two trapped electrons moved by up to 0.5. At the same structures, 16 r²SCAN levels differed in VASP by 0.04 eV, and 47 formation energies by 0.08 (root mean squares; 3 and 6% of that gap). From each method's conduction edge, 27 two-electron levels of added O, and of N, F or Cl in an O's place, lay on average 0.60 eV higher in r²SCAN than in the RPA with G₀W₀'s edge, and 0.42 higher in HSE06 (20 and 14% of G₀W₀'s gap). DD-PBE0's and HISS's differed from the RPA's by 2 and 4% of it (root mean squares). No energy or level of this defect in an amorphous film was compared with a measurement, so those and their trends with composition are unchecked. In crystals, the enthalpies of making Zn₃N₂, GaN and InN from their metals' oxides and N₂, with O₂ given off, were compared with measured ones, at 298 K and with r²SCAN's harmonic modes. HSE06's were 8% too low (0.39 eV for each N; a root mean square), which misses our bar of 0.2 eV, DD-PBE0's 8%, r²SCAN's 6% and HISS's 3%. HSE06's changes between metals were off by 22% of the measured changes, within our bar of 50%. In crystalline ZnO, the (0/−1) level's depth under the conduction edge was compared with a measured optical threshold. HSE06's was 45% too shallow (0.95 eV), which misses our bar of 0.3 eV, r²SCAN's 72%, DD-PBE0's 30% and HISS's 27%, though a threshold can overstate a level's depth. There HSE06 puts most of the neutral form's hole on N, as is observed. The level's change between oxides is unchecked. HSE06's gap of amorphous InGaZnO₄ is 21% under measured ones, and DD-PBE0's and HISS's are 8 to 9% over."], "members": [{"member": "cell 1, site 125 (InGa2)", "r²SCAN": 1.8, "HSE06": 2.78, "DD-PBE0": 3.21, "HISS": 3.2, "HSE06, relaxed": 2.84}, {"member": "cell 1, site 134 (In3Ga)", "r²SCAN": 1.0, "HSE06": 1.99, "DD-PBE0": 2.41, "HISS": 2.35, "HSE06, relaxed": 2.04}, {"member": "cell 2, site 101 (In2Ga)", "r²SCAN": 0.95, "HSE06": 2.03, "DD-PBE0": 2.46, "HISS": 2.54, "HSE06, relaxed": 2.08}, {"member": "cell 2, site 149 (In4)", "note": "Its charges' forms lie 2.5 Å apart.", "r²SCAN": 0.44, "HSE06": 1.34, "DD-PBE0": 1.76, "HISS": 1.55, "HSE06, relaxed": 1.34}, {"member": "cell 3, site 124 (In2Ga)", "r²SCAN": 1.28, "HSE06": 2.25, "DD-PBE0": 2.67, "HISS": 2.62, "HSE06, relaxed": 2.29}, {"member": "cell 3, site 81 (In2Ga2)", "r²SCAN": 0.2, "HSE06": 1.33, "DD-PBE0": 1.76, "HISS": 1.78, "HSE06, relaxed": 1.31}, {"member": "cell 4, site 80 (In2Ga)", "r²SCAN": 0.44, "HSE06": 1.34, "DD-PBE0": 1.76, "HISS": 1.64}, {"member": "cell 4, site 85 (In2Ga2)", "r²SCAN": 0.62, "HSE06": 1.85, "DD-PBE0": 2.31, "HISS": 2.57}, {"member": "cell 5, site 160 (InGa2)", "r²SCAN": 0.93, "HSE06": 1.71, "DD-PBE0": 2.12, "HISS": 1.82, "HSE06, relaxed": 1.67}, {"member": "cell 5, site 170 (InGa2)", "r²SCAN": 1.6, "HSE06": 2.56, "DD-PBE0": 2.99, "HISS": 2.96}, {"member": "cell 6, site 137 (In2Ga)", "note": "Its defect led to a lower form of the cell.", "r²SCAN": 0.7, "HSE06": 1.61, "DD-PBE0": 2.03, "HISS": 1.94, "HSE06, relaxed": 1.64}, {"member": "cell 6, site 78 (In4)", "note": "Its defect led to a lower form of the cell.", "r²SCAN": 1.11, "HSE06": 2.19, "DD-PBE0": 2.62, "HISS": 2.64, "HSE06, relaxed": 2.21}, {"member": "cell 7, site 137 (In4)", "r²SCAN": 1.2, "HSE06": 2.28, "DD-PBE0": 2.72, "HISS": 2.85, "HSE06, relaxed": 2.3}, {"member": "cell 7, site 164 (InGa2)", "r²SCAN": 1.25, "HSE06": 2.3, "DD-PBE0": 2.72, "HISS": 2.78, "HSE06, relaxed": 2.38}, {"member": "cell 8, site 142 (In2Ga)", "note": "Its defect led to a lower form of the cell. Its charges' forms lie 2.1 Å apart.", "r²SCAN": 0.7, "HSE06": 1.66, "DD-PBE0": 2.09, "HISS": 2.05, "HSE06, relaxed": 1.71}, {"member": "cell 8, site 99 (In2Ga2)", "r²SCAN": 0.93, "HSE06": 1.85, "DD-PBE0": 2.28, "HISS": 2.2, "HSE06, relaxed": 1.87}]}, {"quantity": "the level (0/−1) over the valence edge, in eV", "methods_and_checks": ["Plane-wave PAW DFT in our DFT code, in periodic amorphous cells of about 72 metal atoms that a learned potential quenched and r²SCAN relaxed. r²SCAN found the structures, and the hybrids are single points there. DD-PBE0 has 1/ε∞ of exact exchange, and HISS is a double range-separated hybrid. Each site is an O that was chosen at random, apart from its cell's others. \"HSE06, relaxed\" is no single point, but has each structure converged again in HSE06. At each charge DFT relaxed starting structures about the site. Where a first round of those gave a form of the wanted sort, with an even number of electrons, a learned potential proposed more. The lowest form of that sort was taken, which needn't be the lowest in the cell. Where hops were searched, it then settled, step by step, into any lower minimum that it reaches with its charge kept, either over less than 0.2 eV or, if that minimum is no hop away, by a way no higher than its lowest hop. The film wasn't annealed about it. At −1 it's the ion N³⁻ at the chosen O's site, or within 2.5 Å of it. At 0 that N has one hole, and at +1 it's bonded to a neighbouring O, wherever the two then lie. A lone N with two holes, or one that is bonded to several O, wasn't searched. A single hole counts as trapped if two atoms have at least 0.45 of its spin in r²SCAN, by Hirshfeld's moments. r²SCAN tends to spread a hole, and to distort the film too little about it. It may find none where a hybrid would, and the hybrids' single points may bind one too weakly. That, or a missed form, would make the correlation energy U too low. A formation energy has the Fermi level at the same method's conduction edge, counts N from ½N₂ and O from ½O₂ at rest, and has Kumagai and Oba's correction for a charge's images. A level (q/q′) is the Fermi level at which those charges' lowest forms tie. Unless they say otherwise, levels are counted from the same method's conduction edge in the perfect cell, with its atoms at rest, so a positive one is in the band. The valence edge is that cell's highest filled level, and a level under it means that the holes would rather be in the band. Two charges' forms may lie at different places, and what is calculated from both then includes the energy of that move. A site that has no such form, as one that traps nothing, has no value. At 30 sites of ten such defects in three compositions, r²SCAN's search was repeated with up to twice the starts and other random shakes. Of their 55 forms, 51 kept their energy within 0.05 eV. The other four differed by 0.3 to 0.5 eV (20 to 35% of r²SCAN's mean gap), two each way, so a search can miss a lower form. In cells four times as large, relaxed again in r²SCAN at the lower cutoff and with no new search, 55 formation energies moved by 0.13 eV, and 39 levels by 0.12 (root mean squares; both about 9% of that gap). Those of charged added O, of two holes and of two trapped electrons moved by up to 0.5. At the same structures, 16 r²SCAN levels differed in VASP by 0.04 eV, and 47 formation energies by 0.08 (root mean squares; 3 and 6% of that gap). From each method's conduction edge, 27 two-electron levels of added O, and of N, F or Cl in an O's place, lay on average 0.60 eV higher in r²SCAN than in the RPA with G₀W₀'s edge, and 0.42 higher in HSE06 (20 and 14% of G₀W₀'s gap). DD-PBE0's and HISS's differed from the RPA's by 2 and 4% of it (root mean squares). No energy or level of this defect in an amorphous film was compared with a measurement, so those and their trends with composition are unchecked. In crystals, the enthalpies of making Zn₃N₂, GaN and InN from their metals' oxides and N₂, with O₂ given off, were compared with measured ones, at 298 K and with r²SCAN's harmonic modes. HSE06's were 8% too low (0.39 eV for each N; a root mean square), which misses our bar of 0.2 eV, DD-PBE0's 8%, r²SCAN's 6% and HISS's 3%. HSE06's changes between metals were off by 22% of the measured changes, within our bar of 50%. In crystalline ZnO, the (0/−1) level's depth under the conduction edge was compared with a measured optical threshold. HSE06's was 45% too shallow (0.95 eV), which misses our bar of 0.3 eV, r²SCAN's 72%, DD-PBE0's 30% and HISS's 27%, though a threshold can overstate a level's depth. There HSE06 puts most of the neutral form's hole on N, as is observed. The level's change between oxides is unchecked. HSE06's gap of amorphous InGaZnO₄ is 21% under measured ones, and DD-PBE0's and HISS's are 8 to 9% over."], "members": [{"member": "cell 1, site 125 (InGa2)", "r²SCAN": 0.89, "HSE06": 1.59, "DD-PBE0": 2.03, "HISS": 2.16, "HSE06, relaxed": 1.61}, {"member": "cell 1, site 134 (In3Ga)", "r²SCAN": 1.06, "HSE06": 1.73, "DD-PBE0": 2.18, "HISS": 2.34, "HSE06, relaxed": 1.75}, {"member": "cell 2, site 101 (In2Ga)", "HSE06": 2.12, "DD-PBE0": 2.57, "HISS": 2.81, "HSE06, relaxed": 2.12}, {"member": "cell 2, site 149 (In4)", "r²SCAN": 1.2, "HSE06": 1.92, "DD-PBE0": 2.38, "HISS": 2.62, "HSE06, relaxed": 1.92}, {"member": "cell 3, site 124 (In2Ga)", "r²SCAN": 1.52, "HSE06": 2.35, "DD-PBE0": 2.8, "HISS": 3.12, "HSE06, relaxed": 2.36}, {"member": "cell 3, site 81 (In2Ga2)", "HSE06": 0.86, "DD-PBE0": 1.29, "HISS": 1.31}, {"member": "cell 4, site 80 (In2Ga)", "r²SCAN": 1.25, "HSE06": 1.99, "DD-PBE0": 2.44, "HISS": 2.68, "HSE06, relaxed": 2.0}, {"member": "cell 4, site 85 (In2Ga2)", "r²SCAN": 0.65, "HSE06": 1.3, "DD-PBE0": 1.73, "HISS": 1.82}, {"member": "cell 5, site 160 (InGa2)", "r²SCAN": 1.33, "DD-PBE0": 2.57, "HISS": 2.87, "HSE06, relaxed": 2.01}, {"member": "cell 5, site 170 (InGa2)", "note": "One of its forms is shallow in r²SCAN.", "r²SCAN": 1.49, "HSE06": 2.19, "DD-PBE0": 2.63, "HISS": 2.76}, {"member": "cell 6, site 137 (In2Ga)", "note": "Its defect led to a lower form of the cell.", "r²SCAN": 1.43, "HSE06": 2.17, "DD-PBE0": 2.62, "HISS": 2.85, "HSE06, relaxed": 2.17}, {"member": "cell 6, site 78 (In4)", "note": "Its defect led to a lower form of the cell.", "r²SCAN": 0.76, "HSE06": 1.49, "DD-PBE0": 1.94, "HISS": 2.08, "HSE06, relaxed": 1.49}, {"member": "cell 7, site 137 (In4)", "r²SCAN": 1.13, "HSE06": 1.78, "DD-PBE0": 2.22, "HISS": 2.3, "HSE06, relaxed": 1.83}, {"member": "cell 7, site 164 (InGa2)", "r²SCAN": 0.78, "HSE06": 1.47, "DD-PBE0": 1.91, "HISS": 2.01, "HSE06, relaxed": 1.49}, {"member": "cell 8, site 142 (In2Ga)", "note": "Its defect led to a lower form of the cell.", "r²SCAN": 1.6, "HSE06": 2.32, "DD-PBE0": 2.77, "HISS": 2.97, "HSE06, relaxed": 2.33}, {"member": "cell 8, site 99 (In2Ga2)", "r²SCAN": 0.82, "HSE06": 1.56, "DD-PBE0": 2.01, "HISS": 2.28, "HSE06, relaxed": 1.56}]}, {"quantity": "the correlation energy U, which is the second electron's level less the first's, in eV", "methods_and_checks": ["Plane-wave PAW DFT in our DFT code, in periodic amorphous cells of about 72 metal atoms that a learned potential quenched and r²SCAN relaxed. r²SCAN found the structures, and the hybrids are single points there. DD-PBE0 has 1/ε∞ of exact exchange, and HISS is a double range-separated hybrid. Each site is an O that was chosen at random, apart from its cell's others. \"HSE06, relaxed\" is no single point, but has each structure converged again in HSE06. At each charge DFT relaxed starting structures about the site. Where a first round of those gave a form of the wanted sort, with an even number of electrons, a learned potential proposed more. The lowest form of that sort was taken, which needn't be the lowest in the cell. Where hops were searched, it then settled, step by step, into any lower minimum that it reaches with its charge kept, either over less than 0.2 eV or, if that minimum is no hop away, by a way no higher than its lowest hop. The film wasn't annealed about it. At −1 it's the ion N³⁻ at the chosen O's site, or within 2.5 Å of it. At 0 that N has one hole, and at +1 it's bonded to a neighbouring O, wherever the two then lie. A lone N with two holes, or one that is bonded to several O, wasn't searched. A single hole counts as trapped if two atoms have at least 0.45 of its spin in r²SCAN, by Hirshfeld's moments. r²SCAN tends to spread a hole, and to distort the film too little about it. It may find none where a hybrid would, and the hybrids' single points may bind one too weakly. That, or a missed form, would make the correlation energy U too low. A formation energy has the Fermi level at the same method's conduction edge, counts N from ½N₂ and O from ½O₂ at rest, and has Kumagai and Oba's correction for a charge's images. A level (q/q′) is the Fermi level at which those charges' lowest forms tie. Unless they say otherwise, levels are counted from the same method's conduction edge in the perfect cell, with its atoms at rest, so a positive one is in the band. The valence edge is that cell's highest filled level, and a level under it means that the holes would rather be in the band. Two charges' forms may lie at different places, and what is calculated from both then includes the energy of that move. A site that has no such form, as one that traps nothing, has no value. At 30 sites of ten such defects in three compositions, r²SCAN's search was repeated with up to twice the starts and other random shakes. Of their 55 forms, 51 kept their energy within 0.05 eV. The other four differed by 0.3 to 0.5 eV (20 to 35% of r²SCAN's mean gap), two each way, so a search can miss a lower form. In cells four times as large, relaxed again in r²SCAN at the lower cutoff and with no new search, 55 formation energies moved by 0.13 eV, and 39 levels by 0.12 (root mean squares; both about 9% of that gap). Those of charged added O, of two holes and of two trapped electrons moved by up to 0.5. At the same structures, 16 r²SCAN levels differed in VASP by 0.04 eV, and 47 formation energies by 0.08 (root mean squares; 3 and 6% of that gap). From each method's conduction edge, 27 two-electron levels of added O, and of N, F or Cl in an O's place, lay on average 0.60 eV higher in r²SCAN than in the RPA with G₀W₀'s edge, and 0.42 higher in HSE06 (20 and 14% of G₀W₀'s gap). DD-PBE0's and HISS's differed from the RPA's by 2 and 4% of it (root mean squares). No energy or level of this defect in an amorphous film was compared with a measurement, so those and their trends with composition are unchecked. In crystals, the enthalpies of making Zn₃N₂, GaN and InN from their metals' oxides and N₂, with O₂ given off, were compared with measured ones, at 298 K and with r²SCAN's harmonic modes. HSE06's were 8% too low (0.39 eV for each N; a root mean square), which misses our bar of 0.2 eV, DD-PBE0's 8%, r²SCAN's 6% and HISS's 3%. HSE06's changes between metals were off by 22% of the measured changes, within our bar of 50%. In crystalline ZnO, the (0/−1) level's depth under the conduction edge was compared with a measured optical threshold. HSE06's was 45% too shallow (0.95 eV), which misses our bar of 0.3 eV, r²SCAN's 72%, DD-PBE0's 30% and HISS's 27%, though a threshold can overstate a level's depth. There HSE06 puts most of the neutral form's hole on N, as is observed. The level's change between oxides is unchecked. HSE06's gap of amorphous InGaZnO₄ is 21% under measured ones, and DD-PBE0's and HISS's are 8 to 9% over."], "members": [{"member": "cell 1, site 125 (InGa2)", "r²SCAN": -0.91, "HSE06": -1.19, "DD-PBE0": -1.18, "HISS": -1.04, "HSE06, relaxed": -1.23}, {"member": "cell 1, site 134 (In3Ga)", "r²SCAN": 0.06, "DD-PBE0": -0.23, "HISS": -0.01, "HSE06, relaxed": -0.29}, {"member": "cell 2, site 101 (In2Ga)", "r²SCAN": 0.41, "HSE06": 0.09, "DD-PBE0": 0.11, "HISS": 0.27, "HSE06, relaxed": 0.04}, {"member": "cell 2, site 149 (In4)", "note": "Its charges' forms lie up to 2.6 Å apart.", "r²SCAN": 0.76, "HSE06": 0.58, "DD-PBE0": 0.62, "HISS": 1.06, "HSE06, relaxed": 0.57}, {"member": "cell 3, site 124 (In2Ga)", "r²SCAN": 0.24, "HSE06": 0.1, "DD-PBE0": 0.13, "HISS": 0.51, "HSE06, relaxed": 0.07}, {"member": "cell 3, site 81 (In2Ga2)", "r²SCAN": 0.06, "HSE06": -0.48, "DD-PBE0": -0.47, "HISS": -0.47}, {"member": "cell 4, site 80 (In2Ga)", "r²SCAN": 0.81, "HSE06": 0.65, "DD-PBE0": 0.68, "HISS": 1.04, "HSE06, relaxed": 0.64}, {"member": "cell 4, site 85 (In2Ga2)", "r²SCAN": 0.03, "HSE06": -0.55, "DD-PBE0": -0.58, "HISS": -0.75}, {"member": "cell 5, site 160 (InGa2)", "r²SCAN": 0.4, "HSE06": 0.4, "DD-PBE0": 0.45, "HISS": 1.05, "HSE06, relaxed": 0.34}, {"member": "cell 5, site 170 (InGa2)", "note": "One of its forms is shallow in r²SCAN.", "r²SCAN": -0.11, "HSE06": -0.38, "DD-PBE0": -0.36, "HISS": -0.2}, {"member": "cell 6, site 137 (In2Ga)", "note": "Its defect led to a lower form of the cell.", "r²SCAN": 0.73, "HSE06": 0.56, "DD-PBE0": 0.59, "HISS": 0.91, "HSE06, relaxed": 0.53}, {"member": "cell 6, site 78 (In4)", "note": "Its defect led to a lower form of the cell.", "r²SCAN": -0.35, "HSE06": -0.69, "DD-PBE0": -0.68, "HISS": -0.56, "HSE06, relaxed": -0.72}, {"member": "cell 7, site 137 (In4)", "r²SCAN": -0.07, "HSE06": -0.5, "DD-PBE0": -0.5, "HISS": -0.55, "HSE06, relaxed": -0.47}, {"member": "cell 7, site 164 (InGa2)", "r²SCAN": -0.47, "HSE06": -0.83, "DD-PBE0": -0.82, "HISS": -0.77, "HSE06, relaxed": -0.9}, {"member": "cell 8, site 142 (In2Ga)", "note": "Its defect led to a lower form of the cell. Its charges' forms lie up to 2.2 Å apart.", "r²SCAN": 0.9, "HSE06": 0.65, "DD-PBE0": 0.68, "HISS": 0.92, "HSE06, relaxed": 0.63}, {"member": "cell 8, site 99 (In2Ga2)", "r²SCAN": -0.11, "HSE06": -0.3, "DD-PBE0": -0.26, "HISS": 0.08}]}, {"quantity": "the formation energy at charge +1, in eV"}, {"quantity": "the formation energy at charge 0, in eV"}, {"quantity": "the formation energy at charge −1, in eV"}, {"quantity": "the energy of filling the same site's vacancy from ½N₂, from charge 0 to −1, with electrons at the conduction edge, in eV"}, {"quantity": "the energy of filling the same site's vacancy from ½N₂, from charge +2 to −1, with electrons at the conduction edge, in eV"}]}